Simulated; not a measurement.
{"step": "SiBrI2* → SiI2* + Br*", "face": "Mo₅Si₃(110)", "about": "Part of a network of reactions for the thermal atomic layer deposition of Mo5Si3 on itself. The slab was cut from the crystal at rev-vdW-DF2's lattice (a = 9.661, c = 4.905 Å), and is 6.8 Å thick, with its lowest 39% of atoms held and Si outermost. In rev-vdW-DF2 it had the lowest surface energy of 18 endings of 3 low-index faces that aren't polar, each in its smallest cell, at chemical potentials midway between those of the film's equilibria with its two neighbouring solids. In rev-vdW-DF2's tests of this slab with Cl, CO and an adatom, a finer k-mesh than the energies' moved an energy of adsorption by up to 0.01 eV (0.7%), a wider cell (where the site was the same) by 0.010 eV (0.5%), and more held layers by 0.11 eV (5.8%), where the percentages are of those energies' mean size.", "method": "Plane-wave PAW DFT in our DFT code. rev-vdW-DF2 made the structures and vibrations, from starts that learned potentials proposed, and r²SCAN+rVV10, optB88-vdW and RPBE are single points on those structures. optB88-vdW is close kin to rev-vdW-DF2, so their agreement shows little, and RPBE has no dispersion, so it binds large fragments too weakly. A star marks what is adsorbed. Each fragment is alone in its cell on a clean face, where a film that grows is crowded and rough. Energies are electronic, with no zero-point energy unless they say so. The slab is Mo30Si24, with its lowest 21 atoms held, in a cell of 1.01 nm² by 22.5 Å, with a dipole correction. Its k-mesh is 2×2 shifted for structures and 3×3 for energies, which are extrapolated from a Gaussian smearing of 0.2 eV. Each energy had a search for lower electronic states. rev-vdW-DF2's also tested for a magnet, and the other methods have spin only where it found one. Wavenumbers are with the slab held still, so by the reduced mass the stretch of a bond to one of its atoms is too low, by up to about half where that atom is much the lighter. Reactants and products are each at their lowest found, and apart, from runs that aren't among those timed here. Atoms count as bonded within 1.22 times the sum of their covalent radii plus 0.1 Å, and hollows of different stacking aren't told apart.", "search": "The learned potential PET-MAD began 18 scans and 40 guesses with the bonds half made, and refined the lowest, which it also tried at 24 other places. Another learned potential climbed from 32 copies of the lowest tops. DFT tried 1 of the lowest paths, and a lower one may exist. Moves between sites and conformers are taken to be faster than the step. One calculator jumped between all these structures, which is the likely cause of any warning on its trajectory's energy.", "known_errors": ["Against 15 barriers of small molecules on Ru, Rh, Ir and NiAl, derived from measurements (three are those of functionals that match molecular beams, one of them RPBE), the mean absolute error was 0.41 eV (46% of the mean size) in rev-vdW-DF2, 0.50 (55%) in r²SCAN+rVV10, 0.35 (39%) in optB88-vdW and 0.16 (18%) in RPBE. On average rev-vdW-DF2 put the 7 from the gas 0.56 eV (77%) too low, the 5 splittings on the surface 0.29 eV (31%) too low and the 3 recombinations 0.28 eV (22%) too high. In rev-vdW-DF2, 29 differences between them of over 0.2 eV (0.87 on average) were 58% off, and 86% had the right sign. So rev-vdW-DF2 missed our pass mark (0.2 eV and 25%, with differences under 50% off and 85% right in sign). RPBE met it. Trends between faces are barely tested. No measured case had a halogen, a precursor or a large ligand, or was on Mo or a silicide.", "A random 162 steps were searched again on PET-MAD alone, about three times as hard and from another seed. In rev-vdW-DF2 its top was over 0.1 eV lower (about 14% of a typical barrier) in 24, and that much higher in 11. Only 10 of the lower ones were converged saddles that lead to the products, and those were at most 0.5 eV lower.", "As a test of the program alone, VASP made r²SCAN+rVV10 single points on the same structures for 1099 steps of smaller fragments without spin. Its barriers differed from our DFT code's by a mean 0.004 eV (0.6% of their mean size), and by at most 0.03."], "outcome": "The top is a saddle that was converged on DFT's forces, with a negative curvature along its mode. DFT relaxations from its two sides gave the structures before and after it. Those could stop at 0.05 eV/Å, so either may be a shelf and no true minimum.", "top_above_the_reactants_eV": {"rev-vdW-DF2": 0.11, "r²SCAN+rVV10": 0.16, "optB88-vdW": 0.12, "RPBE": 0.13, "range": "0.05 eV, 38% of their mean size (0.05 eV without RPBE)"}, "reaction_energy_eV": {"rev-vdW-DF2": -0.78, "r²SCAN+rVV10": -1.01, "optB88-vdW": -0.87, "RPBE": -1.18, "range": "0.40 eV, 42% of their mean size (0.23 eV without RPBE)", "signs": "agree"}, "rates": {"about": "By transition-state theory, at kT/h over the highest in free energy of the top and the two sides, with no tunnelling, diffusion or count of equivalent paths. Where two fragments meet, a constant is per site, and is to be multiplied by both coverages. The adsorbate's atoms vibrate harmonically on a rigid slab, with imaginary modes and those under 50 cm⁻¹ raised to that, which understates the entropy of what is loosely bound.", "°C": [200, 300, 400], "forward": {"rev-vdW-DF2_zero_point_change_to_the_top_eV": -0.01, "rev-vdW-DF2_prefactor_over_the_top_at_300_°C_per_s": "4.6e+12", "log10_rate_constant_per_s": {"rev-vdW-DF2": [11.6, 11.8, 12.0], "r²SCAN+rVV10": [11.0, 11.3, 11.6], "optB88-vdW": [11.5, 11.7, 11.9], "RPBE": [11.4, 11.7, 11.8], "range": [0.6, 0.5, 0.4], "range_without_RPBE": [0.6, 0.5, 0.4]}}, "backward": {"rev-vdW-DF2_zero_point_change_to_the_top_eV": -0.03, "rev-vdW-DF2_prefactor_over_the_top_at_300_°C_per_s": "4.0e+12", "log10_rate_constant_per_s": {"rev-vdW-DF2": [3.4, 5.1, 6.2], "r²SCAN+rVV10": [0.4, 2.5, 4.1], "optB88-vdW": [2.4, 4.2, 5.5], "RPBE": [-1.0, 1.4, 3.1], "range": [4.4, 3.7, 3.1], "range_without_RPBE": [3.0, 2.6, 2.1]}}}, "in_rev-vdW-DF2": {"apart": {"SiBrI2*": "Si to 1 Si; I to 2 Mo (×2)", "Br*": "Br to 2 Mo", "SiI2*": "Si to 2 Mo"}, "along_the_path": {"before": {"eV_against_the_top_on_the_structures_mesh": -0.04, "parting_Br1–Si2_Å": 2.72, "bonded": "Br to 2 Mo; Si to 1 Si; I to 2 Mo"}, "top": {"eV_against_the_top_on_the_structures_mesh": 0.0, "parting_Br1–Si2_Å": 2.77, "bonded": "Br to 2 Mo; Si to 1 Si; I to 2 Mo; I to 1 Si"}, "after": {"eV_against_the_top_on_the_structures_mesh": -1.08, "parting_Br1–Si2_Å": 3.24, "bonded": "Br to 2 Mo; Si to 3 Mo and 3 Si; I to 2 Mo; I to 1 Si"}}, "at_the_top": {"bonds_to_the_slab_Å": {"Br1–Mo(s)": [2.64, 2.66], "Si2–Si(s)": [2.43], "I3–Mo(s)": [2.81, 2.83], "I4–Si(s)": [3.11]}, "own_bonds_Å": {"Br1–Si2": 2.77, "Si2–I3": 3.0, "Si2–I4": 2.93}, "bader_charge_e": -0.66, "bader_charges_e": {"Br1": -0.45, "Si2": 0.45, "I3": -0.3, "I4": -0.35}, "work_function_eV": {"clean": 4.92, "with_it": 4.83}, "d_band_centre_of_the_bonded_atoms_when_clean_eV": -0.32, "largest_move_of_a_slab_atom_Å": 0.17, "wavenumbers_cm-1": "103i 36 42 69 76 87 90 100 113 124 161 263", "structure_Å": "Br1 0.00 0.00 1.33; Si2 -2.40 1.38 1.40; I3 -4.12 3.83 1.52; I4 -0.56 3.32 2.58; Mo(s) 0.73 1.19 -0.94; Mo(s) -1.11 -0.77 -0.94; Si(s) -2.01 1.94 -0.93; Mo(s) -2.93 4.61 -0.93; Mo(s) -4.77 2.61 -0.93; Si(s) 1.21 3.57 0.03"}}, "notes": ["Past the top further bonds part, to give Br* + 2 I* + Si*, so the path doesn't end at the equation's products, and any backward rate follows only from detailed balance."], "run_times": ["a search for a fragment's poses with the learned potential PET-MAD (58 atoms): 300 s on 16 vCPUs (AMD EPYC).", "a search for a step's saddles with the learned potential PET-MAD (58 atoms): 1,279 s on 16 vCPUs (Intel Xeon).", "rev-vdW-DF2 search for a saddle and its ends in our DFT code, with the learned potential PET-MAD choosing the steps, 2 runs (58 atoms): 123 to 300 s each on 16 vCPUs (AMD EPYC, Intel Xeon).", "rev-vdW-DF2 relaxation of a slab in our DFT code (54 atoms): 20 s on 16 vCPUs (AMD EPYC).", "rev-vdW-DF2 single point on a slab in our DFT code, with a search for lower electronic states, 3 runs (54 to 58 atoms): 14 to 189 s each on 16 vCPUs (AMD EPYC, Intel Xeon).", "r²SCAN+rVV10 single point on a slab in our DFT code, with a search for lower electronic states, 2 runs (54 to 58 atoms): 58 to 105 s each on 16 vCPUs (AMD EPYC, Intel Xeon).", "optB88-vdW single point on a slab in our DFT code, with a search for lower electronic states, 2 runs (54 to 58 atoms): 19 to 31 s each on 16 vCPUs (AMD EPYC).", "RPBE single point on a slab in our DFT code, with a search for lower electronic states, 2 runs (54 to 58 atoms): 16 to 28 s each on 16 vCPUs (AMD EPYC, Intel Xeon).", "searches for saddles and their ends with a learned potential, and not DFT (58 atoms): 16 s on one shared H100.", "rev-vdW-DF2 force constants of an adsorbate by finite differences in our DFT code (58 atoms): 187 s on 16 vCPUs (AMD EPYC)."]}